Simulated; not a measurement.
{"formula": "TlAuI3", "space_group": "C2/m", "property": "relaxed structure and formation energy", "method": {"name": "r²SCAN+rVV10", "program": "our DFT code", "known_error": "On compounds with a large volume per atom in our tests, it missed measured formation enthalpies by 0.06 eV per atom and volumes by 1.7% on average. Its competing phases and elements may have used any of our builds. Put on one zero, their energies agreed within 0.13 meV per atom in nine of ten, but about one magnetic run in fifty ended in another state."}, "notes": ["The values with spin–orbit coupling rest on a further run, with no atom moved. All the others leave it out. In our tests on six compounds, our DFT code and VASP differed by 0.01 eV per atom on average in the coupling's effect on the formation energy.", "The hull is built from a list of measured and predicted phases of these elements, in the same method. Most of those were relaxed by a learned potential and then loosely by DFT, which in a few left the potential's cell as it was.", "In our tests the cohesive energies of 22 transition metals missed by 0.4 eV per atom on average, and a compound carries its elements' errors in proportion.", "Without spin–orbit coupling, which lowers free atoms of Tl, Pb, Bi and Po, the cohesive energy is too high.", "A label such as Au1 counts that element's sites, in the structure's order.", "The formation energy is relative to hcp Tl, fcc Au and solid I₂."], "caution": "Some of these results are doubtful; see the notes after them.", "structure": {"cell": {"a": 12.472, "b": 7.799, "c": 8.568, "beta": 115.45}, "sites": [["Tl", "4i", 0.2013, 0, 0.7054], ["Au", "2a", 0, 0, 0], ["Au", "2d", 0, 0.5, 0.5], ["I", "4i", 0.2306, 0, 0.1245], ["I", "8j", 0.0525, 0.2603, 0.3207]], "relaxed_in": "r²SCAN+rVV10", "before_relaxation": {"source": "a calculated one from the Alexandria database", "space_group": "C2/m", "cell": {"a": 12.577, "b": 8.022, "c": 8.816, "beta": 112.14}, "sites": [["Tl", "4i", 0.1914, 0, 0.6983], ["Au", "2a", 0, 0, 0], ["Au", "2d", 0, 0.5, 0.5], ["I", "4i", 0.2242, 0, 0.1092], ["I", "8j", 0.0544, 0.2634, 0.324]]}}, "values": {"formation_energy_eV_per_atom": -0.329, "energy_above_hull_meV_per_atom": 13, "cohesive_energy_eV_per_atom": 2.43, "band_gap_eV": 0.69, "gap_is_direct": false, "least_direct_gap_eV": 0.7, "density_g_per_cm3": 6.9, "volume_Å3_per_atom": 37.63, "magnetic_order": "none", "formation_energy_with_spin_orbit_eV_per_atom": -0.281, "band_gap_with_spin_orbit_eV": 0.62, "least_direct_gap_with_spin_orbit_eV": 0.69, "dimensions_of_bonding": 3, "is_polar": false, "nearest_neighbours_Å": {"Au–I": 2.6, "Tl–I": 3.45}, "neighbours": {"Tl": "9 I at 3.45 to 4.12 Å", "Au1": "6 I (2 at 2.60 and 4 at 3.25 Å, the nearest two 180° apart)", "Au2": "6 I (4 at 2.67 and 2 at 3.51 Å) [AuI₄ square]", "I1": "2 Au at 2.60 and 3.51 Å and 3 Tl (1 at 3.45 and 2 at 4.12 Å)", "I2": "2 Au at 2.67 and 3.25 Å (156° apart) and 3 Tl (1 at 3.63, 1 at 3.68 and 1 at 3.69 Å)"}, "lowest_mixture_of_other_formulas": [{"formula": "TlAuI4", "space_group": "P2_1/c", "share_of_atoms": 0.8, "formation_energy_eV_per_atom": -0.294, "structure_is_by_analogy": true}, {"formula": "TlI", "space_group": "Cmcm", "share_of_atoms": 0.133, "formation_energy_eV_per_atom": -0.724, "structure_is_from": "the Materials Project"}, {"formula": "Au", "share_of_atoms": 0.067}], "energy_above_that_mixture_meV_per_atom": 3}, "notes_on_the_results": {"notes": ["DFT reaches this structure both by itself and after a learned potential has taken the relaxation's first steps. No distortion of lower symmetry was looked for, except any that an order of spins or orbitals brings, so the crystal may be unstable against one.", "With a gap as narrow as this crystal's, r²SCAN+rVV10 can put the wrong valley lowest, as it does in Ge.", "Through its 9 I, Tl shares faces with 1 Tl and 3 Au, edges with 4 Tl and 4 Au, and corners with 6 Tl and 1 Au. Through its 6 I, Au1 shares faces with 2 Tl, edges with 6 Tl, and corners with 6 Au (Au–I–Au 146 to 156°). Through its 6 I, Au2 shares faces with 4 Tl, edges with 2 Tl, and corners with 2 Tl and 6 Au (Au–I–Au 146 to 156°).", "The crystal lies 13 meV per atom above another structure of this formula, one built by analogy with a form of KAuI₃, in space group P2_1/c. That structure has a formation energy of −0.342 eV per atom and 36.9 Å³ per atom, and is listed with 20 atoms in its primitive cell. On its own mesh of k-points, that structure's gap is 0.6 eV in r²SCAN+rVV10 (a full calculation, which looks between those k-points, may find it up to 1 eV narrower, or closed).", "The relaxed crystal is itself among the listed phases, one from Alexandria.", "No moments survive from a start with parallel spins.", "The band gap is indirect, from a point near k = (0.6, 0, −0.52) to the zone-boundary point k = (0.5, 0.5, 0). The least direct gap lies at a point near k = (0, 0.53, 0). Here k is in the reciprocal axes of the conventional cell.", "Spin–orbit coupling changes the gap by at most a third, and on average narrows the direct gaps by under a third of the least one, so the bands are taken not to be inverted by it.", "In our tests on compounds of Rh, Ir, Pd, Pt or Au with oxygen or a halogen, so narrow a gap in r²SCAN+rVV10 was typically 45 to 65% narrower than HSE06's, which may itself be too wide."]}, "run_times": {"relaxation_and_ground_state": ["The learned potential PET-MAD, first guess at the structure, which DFT may not use (10 atoms): 20 s on 4 vCPUs (AMD EPYC).", "Our DFT code, r²SCAN+rVV10 single point, 5 runs (10 atoms): from 6 s (36 k-points) to 41 s (144 k-points) on 4 vCPUs, summing to 1.7 min.", "Our DFT code, r²SCAN+rVV10 relaxation, 4 runs (10 atoms): from 15 s (24 k-points, 5 steps) to 60 s (48 k-points, 7 steps) on 4 vCPUs, summing to 2.1 min.", "Our DFT code, r²SCAN+rVV10 single point with band energies, 3 runs (10 atoms, 60 k-points): from 19 s (bands at 27 k-points) to 41 s (bands at 117 k-points) on 4 vCPUs (Intel Xeon), summing to 80 s.", "Our DFT code, r²SCAN+rVV10+SOC single point with band energies (10 atoms, 36 k-points, bands at 10 k-points): 42 s on 4 vCPUs (AMD EPYC 9R14).", "Our DFT code, r²SCAN+rVV10+SOC single point with band energies (10 atoms, 36 k-points, with a search for the band edges over many further k-points): 3 s on one H100 GPU.", "Together these used 25 vCPU-minutes and 3 s of an H100."]}}